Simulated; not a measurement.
{"series": "Selective deposition: Ru(acac)₃ [tris(acetylacetonato)ruthenium], after each inhibitor, on two surfaces. The first is bare Ru(0001), and the second is amorphous Si₃N₄ with 4.3 NH₂ and 4.3 NH per nm²", "what_changes": "the inhibitor", "about": "These values are gathered from the members' own records, and the series may have further members that aren't given here. A pair of members is compared in the methods that have both. The methods disagree on it if two put it in opposite orders, each by more than any stated margin, and it's otherwise too close to tell if one is within that margin. Signs are counted likewise. A percentage is null where the mean size is within the margin. Agreement between methods doesn't show that they're right.", "quantities": [{"quantity": "the inhibitor's binding energy on the first clean surface less that on the second, in eV, which is negative where the first binds it more strongly", "methods_and_checks": ["Plane-wave PAW DFT, on periodic slabs. Learned potentials quenched any glass and proposed the poses and paths, and r²SCAN+rVV10 refined the lowest, so it gives the structures, bond lengths and charges. The other functionals' energies are single points on those structures, with hybrids only where the slab has a gap. A lower pose or path may exist, and only a few sorts of first reaction were searched. This method's transition states missed our check against measurements: r²SCAN+rVV10 put 18 of 19, mostly of small molecules on silicon and metals, lower against the gas than experiments do, and was off by 0.38 eV on average (76% of their mean size, or 3.7 decades in a rate at 250 °C), and rev-vdW-DF2 by 0.30 eV (59%). A second check judged r²SCAN+rVV10's mean errors by pass marks that we fixed beforehand. Its measurements are mostly of small molecules, and its desorptions mostly of weakly bound ones, near 200 K. The 55 free-energy barriers to desorption from metals were 22% off, mostly too high, which passes, but is no better than guessing one value for all (rev-vdW-DF2 was 30% off, mostly too low, and misses). Without Au and Ag r²SCAN+rVV10's error is 32%, which would miss. The 31 on bare oxides and graphite were 18% off, which passes (rev-vdW-DF2 was 29% off, and misses). The 20 prefactors of desorption were 1.5 decades off, mostly too high, which only just passes, but is no better than guessing one value for all. The 16 free-energy barriers to a first reaction on metals were 26% off, mostly too low, which misses (rev-vdW-DF2 was 26% off, mostly too low, and misses). The 14 free-energy barriers to a layer's decomposition on metals were 51% off, mostly too high, which misses, and is no better than guessing one value for all (rev-vdW-DF2 was 50% off, and misses). The worst was four times too high, in a perfect layer that left its fragments no free site, and 3 more layers gave no value. The 10 chances that a precursor reacts at a collision were 4.2 decades off, too high in 8, which misses, and is no better than guessing one value for all (rev-vdW-DF2 was 4.0 decades off, too high in 8, and misses). About half of those references are our estimates from the dose that saturates a face, whereas the calculation is for its best site. The 12 chances that H₂ or CH₄ reacts at a collision with a metal were 1.6 decades off, too high in 12, which passes (rev-vdW-DF2 was 1.0 decades off, too high in 10, and passes). The 43 full layers' densities were 27% off, which misses. On metals the outcome was right for 42 of 43 molecules that react on heating, and 18 of 27 that leave whole, which misses. Another 5 of its slowest cases hadn't ended. No rate was checked for a precursor of Mo, Ru or Hf, on a native oxide, or for any precursor on a layer. These are calculated steps on ideal slabs, and no forecast of whether or where a film grows, even where the methods agree. A rule that we built on such steps called 22 of 50 published cases of selective deposition rightly (44%), where always saying “no selectivity” gets 25."], "members": [{"member": "BuSH [butanethiol]", "r²SCAN+rVV10": -1.31, "rev-vdW-DF2": -1.06, "optB88-vdW": -0.84}, {"member": "SiMe₂(NMe₂)₂ [bis(dimethylamino)dimethylsilane]", "r²SCAN+rVV10": -1.32, "rev-vdW-DF2": -0.97, "optB88-vdW": -0.74}, {"member": "SiMe₃(NMe₂) [(dimethylamino)trimethylsilane]", "r²SCAN+rVV10": -0.74, "rev-vdW-DF2": -0.47, "optB88-vdW": -0.3}, {"member": "aniline", "r²SCAN+rVV10": -2.59, "rev-vdW-DF2": -2.21, "optB88-vdW": -1.77}]}]}